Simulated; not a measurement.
{"formula": "BaSnS3", "space_group": "Pnma", "property": "spin–orbit splittings at the band edges", "method": {"name": "r²SCAN with spin–orbit coupling", "program": "dft", "known_error": "In our tests on 11 semiconductors with no atom heavier than tellurium, r²SCAN's split-off energies were typically 5% under the measured ones (in Carrier and Wei, arXiv:cond-mat/0403409), while its gaps are usually too narrow, and its spin splittings have had only one test against measurement (Sakano et al., arXiv:1205.3005)."}, "notes": ["The bands, and so the gap, were made self-consistent with spin–orbit coupling, with no atom moved.", "The crystal has an inversion, which with time reversal keeps every level twofold, so no band's spins are split.", "Coordinates of k are in the reciprocal axes of the conventional cell.", "The remaining notes are on the crystal's structure and ground state.", "The gap in r²SCAN+rVV10 is typically 20 to 30% too narrow, by our tests."], "structure": {"cell": {"a": 8.533, "b": 3.933, "c": 14.56}, "sites": [["Ba", "4c", 0.0775, 0.25, 0.174], ["Sn", "4c", 0.3322, 0.25, 0.9427], ["S", "4c", 0.21, 0.25, 0.7903], ["S", "4c", 0.3387, 0.25, 0.5025], ["S", "4c", 0.4719, 0.25, 0.1011]], "relaxed_in": "r²SCAN+rVV10", "starting_structure": "a calculated one from the Materials Project"}, "values": {"r²SCAN_gap_without_the_coupling_eV": 1.17, "r²SCAN_gap_with_the_coupling_eV": 1.17, "valence_top_at": "near k = (0, 0.13, 0)", "conduction_bottom_at": "near k = (0.33, 0, 0)", "valence_spin_splitting_meV": 0, "valence_spin_splitting_coefficient_α_eV_Å": 0, "conduction_spin_splitting_meV": 0, "conduction_spin_splitting_coefficient_α_eV_Å": 0}, "ground_state": {"method": "r²SCAN+rVV10", "program": "dft", "energy_above_hull_meV_per_atom": 0, "magnetic_order": "none"}, "notes_on_the_results": {"notes": ["Without the coupling, neither edge is a threefold level that lies clear of the other bands, so no split-off energy is given."]}, "run_times": {"this_property": ["r²SCAN single point, 2 runs (20 atoms): 16 s (20 k-points) and 21 s (84 k-points) on 4 vCPUs (AMD EPYC).", "r²SCAN single point with band energies, 2 runs (20 atoms, 20 k-points): 7 s (bands at 25 k-points) and 12 s (bands at 46 k-points) on 16 vCPUs (AMD EPYC).", "r²SCAN single point with band energies (20 atoms, 20 k-points, bands at 7 k-points): 9 s on 4 vCPUs (AMD EPYC).", "r²SCAN+SOC single point with band energies (20 atoms, 20 k-points, with a search for the band edges over many further k-points): 25 s on 16 vCPUs (AMD EPYC).", "Together these used 15 vCPU-minutes."]}}